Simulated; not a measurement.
{"formula": "BaAgAuSn2", "space_group": "I-4m2", "property": "plasma frequency and Fermi velocity", "method": {"name": "r²SCAN", "program": "The DFT code and BoltzTraP2 26.3.1", "known_error": "In our tests on 28 metals, its plasma frequencies missed the measured ones by 13% in the median and were mostly too high, most of all in the magnets Fe and FeSn, at 1.7 and 2.6 times the measured."}, "notes": ["BoltzTraP2 interpolated the bands from 153 irreducible k-points. The sums over the Fermi surface are at 300 K, without spin–orbit coupling. The plasma frequency is Drude's, unscreened. All electrons are taken to have one mean free path λ, which isn't calculated. Correlations that make electrons heavier are left out."], "values": {"plasma_frequency_eV": 5.08, "rms_fermi_velocity_1e5_m_per_s": 8.73, "resistivity_times_mean_free_path_1e-16_ohm_m2": 17.0, "lowest_plasma_frequency_eV": 4.74, "highest_plasma_frequency_eV": 5.7, "resistivity_times_mean_free_path_along_best_axis_1e-16_ohm_m2": 14.9, "resistivity_times_mean_free_path_along_worst_axis_1e-16_ohm_m2": 18.3}, "structure": {"cell": {"a": 4.858, "c": 11.362}, "sites": [["Ba", "2a", 0, 0, 0], ["Ag", "2c", 0, 0.5, 0.25], ["Au", "2d", 0, 0.5, 0.75], ["Sn", "4e", 0, 0, 0.3718]], "relaxed_in": "r²SCAN", "starting_structure": "a calculated one from the Alexandria database"}, "ground_state": {"method": "r²SCAN", "program": "dft", "energy_above_hull_meV_per_atom": 16, "magnetic_order": "none"}, "notes_on_the_results": {"notes": ["The plasma frequency is 4.74 eV in the ab plane and 5.70 along c, with a root mean square of 5.08. On their own k-mesh, these sums have 0.35 states per eV and atom at the Fermi level.", "The resistivity times λ is 18.3 × 10⁻¹⁶ Ω m² in the ab plane and 14.9 along c, with a harmonic mean of 17.0."]}, "run_times": {"this_property": ["r²SCAN single point with band energies, 2 runs (5 atoms, 400 k-points): 20 s (bands at 60 k-points) and 31 s (bands at 153 k-points) on 4 vCPUs (AMD EPYC).", "r²SCAN single point with band energies (5 atoms, 400 k-points, bands at 320 k-points): 18 s on 16 vCPUs (AMD EPYC).", "BoltzTraP2, band interpolation and Boltzmann transport, 2 runs (5 atoms, 3 bands): 8 s (60 irreducible k-points) and 9 s (153 irreducible k-points) on 4 vCPUs (Intel Xeon).", "Together these used 9.3 vCPU-minutes."]}}